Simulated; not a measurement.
{"material": "amorphous Ge₃₆Te₆₄", "family": "infrared chalcogenide glasses", "design": {"base": "Te", "second": "Ge", "second_percent": 36, "third": null, "third_percent": 0, "fourth": null, "fourth_percent": 0}, "nominal_atomic_percent": {"Ge": 36.0, "Te": 64.0}, "method": "One cell of this glass, which learned potentials quenched from the melt and DFT then relaxed. One cell's values scatter about the glass's. The melts were cooled under a load, which was chosen to bring six trial glasses near their measured densities. So fast a quench leaves more disorder than a real glass has, and the composition may really crystallise or unmix. VASP then calculated the cells in r²SCAN+rVV10 at one k-point, without spin. A cell counts as relaxed if no force is over 0.15 eV/Å. A learned potential proposes how the ions follow a strain or a field, and directions in which it slides are pinned. That can leave one cell's modulus a fifth too high. The moduli are Voigt's averages, an upper bound. Neighbours are counted within 0.4 Å of the sum of their covalent radii but not across four-membered rings, and their means are over the atoms. The mean bond length averages each kind of bond's median. The formation energy is from the elements' crystals and molecules, whose runs had their own cutoff and k-meshes, with no correction. The electrons' responses are plain r²SCAN's. The spectrum is of independent electrons on a finer mesh, with the empty bands raised by HSE06's shift. Tauc's line is fitted where α is 100,000 to 400,000 per cm. The index is at 1550 nm, from that spectrum alone. The index leaves out the defects' absorption, below the Tauc gap or under 0.25 eV in r²SCAN. A nearly gapless cell's index can be a fifth from the others'.", "check_against_measurements": {"summary": "Against measurements on chalcogenide films and glasses, this method's mean error, and its root-mean-square error in a change, were: density 3% low and 4% (32 cases, and 1 with no value); Young's modulus 14% low and 20% (32 cases); index 7% high and 11% (18 cases); dielectric constant κ 4% high and 24% (8 cases, and 2 with no value); Tauc gap 22% low and 29% (27 cases). Over amorphous materials of all sorts, they were 1% high and 2% for 50 bond lengths, and 1% high and 13% for 53 coordination numbers. Between like materials the Tauc gap did no better than predicting no change. There were too few cases to judge dielectric constant κ. No formation energy or thermal conductivity was compared.", "properties": {"density": {"bar": "met", "least_change_taken_as_resolved": "10%"}, "Young's modulus": {"bar": "missed, with an error in a change of 20%, against a bar of 13% and 44% for predicting no change", "least_change_taken_as_resolved": "22%"}, "refractive index": {"bar": "missed, with an error in a change of 11%, against a bar of 3.5% and 22% for predicting no change", "least_change_taken_as_resolved": "13%"}, "mean bond length": {"bar": "missed, with an error in a change of 2.7% among films, against a bar of 2% and 22% for predicting no change", "least_change_taken_as_resolved": "4%"}, "mean coordination number": {"bar": "missed, with an error in a change of 13% (15% among films), against a bar of 10% and 69% for predicting no change", "least_change_taken_as_resolved": "17%"}}, "failed": {"Tauc gap, between like materials": "an error in a change of 29%, against a bar of 9% and 24% for predicting no change"}}, "atoms_in_the_cell": {"Ge": 36, "Te": 64}, "density_g_per_cm3": 5.419, "youngs_modulus_gpa": 24.117, "mean_coordination": 2.82, "mean_bond_length_angstrom": 2.685, "formation_energy_ev_per_atom": 0.051, "refractive_index": 4.607, "tauc_gap_ev": 0.449, "bulk_modulus_gpa": 16.14, "shear_modulus_gpa": 9.639, "hse06_gap_between_levels_at_gamma_ev": 0.592, "failures": ["It gave no response to a field. Its ε∞ was very uneven or far too large, as a level in the gap can make it, and is left out."], "structure_from_the_learned_potential": {"cubic_cell_side_angstrom": 14.719, "positions_angstrom": {"Ge": [[9.012, 9.627, 3.609], [0.372, 3.786, 4.889], [9.854, 7.044, 9.317], [8.444, 0.685, 8.0], [3.688, 4.916, 7.563], [1.973, 13.62, 10.531], [9.274, 9.086, 12.171], [2.844, 10.207, 3.179], [2.67, 6.777, 11.222], [14.535, 2.415, 1.219], [9.93, 14.335, 0.316], [5.319, 7.754, 13.65], [5.498, 11.181, 5.304], [14.427, 5.092, 8.771], [14.378, 9.774, 4.697], [9.541, 1.799, 11.995], [8.957, 6.107, 6.227], [3.556, 2.406, 2.624], [4.708, 8.932, 2.367], [5.918, 12.493, 8.976], [14.349, 10.937, 11.823], [5.937, 0.168, 11.511], [9.556, 6.909, 13.219], [7.402, 4.123, 6.186], [6.295, 6.557, 10.013], [2.945, 1.342, 13.919], [12.561, 6.927, 5.54], [11.693, 7.968, 2.033], [8.172, 9.323, 1.157], [1.421, 8.16, 14.529], [6.983, 0.664, 1.713], [0.821, 1.554, 8.257], [13.336, 14.296, 12.92], [13.626, 6.24, 12.174], [13.283, 12.695, 9.006], [9.623, 11.52, 5.875]], "Te": [[9.823, 10.581, 14.192], [7.737, 6.763, 0.334], [12.335, 1.743, 2.459], [8.972, 5.38, 11.18], [4.375, 10.942, 7.638], [9.798, 2.338, 9.466], [10.933, 13.44, 4.431], [7.95, 7.972, 7.743], [4.643, 12.461, 11.246], [12.638, 4.284, 3.745], [11.115, 5.479, 7.614], [12.424, 13.728, 0.728], [6.036, 8.68, 4.616], [3.954, 6.748, 1.275], [7.385, 12.907, 5.34], [11.098, 9.121, 10.282], [5.381, 1.094, 3.916], [1.96, 3.767, 9.418], [9.982, 13.238, 8.127], [13.682, 8.936, 13.377], [13.365, 13.37, 5.86], [5.863, 0.322, 8.304], [2.46, 14.404, 7.604], [3.816, 7.404, 8.872], [3.557, 13.941, 0.57], [8.506, 13.263, 2.267], [3.602, 1.469, 11.442], [1.302, 10.666, 1.213], [7.57, 3.039, 13.269], [14.63, 12.182, 3.699], [0.835, 11.121, 9.488], [12.658, 9.466, 6.575], [6.111, 3.957, 8.493], [14.113, 7.734, 3.047], [5.007, 5.356, 12.18], [4.153, 3.355, 0.3], [11.737, 2.654, 13.123], [0.927, 12.758, 13.153], [12.814, 3.935, 10.685], [6.11, 14.071, 14.219], [0.065, 4.989, 1.2], [9.165, 13.972, 12.552], [5.864, 10.422, 0.601], [8.269, 11.486, 9.58], [3.84, 12.485, 3.817], [12.027, 12.09, 11.484], [9.774, 6.978, 3.762], [8.851, 1.939, 5.718], [0.058, 7.384, 10.035], [14.025, 0.407, 10.068], [3.385, 2.136, 6.037], [11.681, 6.19, 14.627], [0.38, 6.11, 6.423], [3.398, 4.5, 4.256], [11.389, 10.519, 2.522], [13.716, 2.338, 6.63], [6.188, 4.99, 3.991], [1.219, 5.348, 13.3], [1.282, 1.164, 2.96], [2.084, 8.989, 5.349], [0.375, 1.771, 13.492], [9.094, 2.192, 0.826], [6.816, 9.164, 11.336], [2.952, 9.115, 12.502]]}}, "structure_relaxed_by_dft": {"cubic_cell_side_angstrom": 14.893, "positions_angstrom": {"Ge": [[9.027, 9.65, 3.714], [0.376, 3.873, 5.059], [9.917, 7.338, 9.413], [8.504, 0.714, 8.055], [3.613, 5.146, 7.648], [1.998, 13.688, 10.607], [9.412, 9.226, 12.383], [2.979, 10.304, 3.218], [2.684, 6.768, 11.435], [14.696, 2.459, 1.232], [10.068, 14.556, 0.192], [5.414, 7.825, 13.882], [5.677, 11.299, 5.346], [14.505, 5.129, 8.908], [14.621, 10.036, 4.823], [9.58, 1.693, 12.011], [9.107, 6.262, 6.302], [3.603, 2.547, 2.667], [4.823, 8.966, 2.387], [5.964, 12.562, 9.089], [14.559, 11.152, 11.936], [5.931, 0.049, 11.65], [9.752, 6.955, 13.195], [7.47, 4.31, 6.241], [6.258, 6.735, 10.066], [2.981, 1.345, 14.093], [12.712, 7.117, 5.593], [11.864, 8.39, 2.061], [8.367, 9.319, 1.197], [1.309, 8.182, 14.712], [7.001, 0.641, 1.684], [0.742, 1.568, 8.349], [13.613, 14.494, 13.063], [13.736, 5.751, 12.257], [13.406, 12.674, 9.001], [9.737, 11.552, 6.444]], "Te": [[9.955, 10.703, 14.444], [8.118, 6.77, 0.317], [12.496, 1.775, 2.486], [8.998, 5.529, 11.153], [4.44, 11.075, 7.628], [9.738, 2.449, 9.523], [11.338, 13.083, 4.768], [7.964, 8.106, 7.76], [4.601, 12.517, 11.327], [12.856, 4.313, 3.784], [11.249, 5.726, 7.757], [12.581, 14.013, 0.706], [6.193, 8.783, 4.641], [4.193, 6.752, 1.277], [7.628, 12.974, 5.428], [11.164, 9.484, 10.443], [5.359, 1.119, 3.984], [1.932, 3.772, 9.494], [10.092, 13.529, 8.383], [13.95, 9.179, 13.467], [13.786, 13.435, 6.056], [5.951, 0.222, 8.395], [2.376, 14.632, 7.491], [3.721, 7.532, 9.02], [3.574, 14.144, 0.633], [8.77, 13.607, 2.257], [3.601, 1.407, 11.598], [1.238, 10.77, 1.383], [7.678, 3.011, 13.274], [0.03, 12.341, 3.55], [0.845, 11.205, 9.561], [12.863, 9.617, 6.689], [6.104, 4.148, 8.489], [14.205, 7.985, 3.207], [5.046, 5.498, 12.304], [4.196, 3.389, 0.287], [11.779, 2.44, 13.203], [1.05, 12.936, 13.207], [12.968, 3.665, 10.814], [6.105, 14.134, 14.403], [14.857, 5.051, 1.276], [9.171, 14.066, 12.629], [6.066, 10.472, 0.69], [8.283, 11.534, 9.794], [4.092, 12.574, 3.728], [12.208, 12.252, 11.678], [9.984, 7.069, 3.812], [8.914, 2.108, 5.838], [14.552, 7.363, 10.353], [14.151, 0.238, 10.077], [3.381, 2.08, 6.072], [12.019, 6.249, 14.313], [0.308, 6.25, 6.612], [3.508, 4.635, 4.314], [11.437, 10.978, 2.689], [13.816, 2.41, 6.744], [6.265, 5.112, 4.023], [1.154, 5.369, 13.561], [1.321, 1.298, 2.995], [2.158, 9.201, 5.445], [0.406, 1.812, 13.651], [9.063, 2.222, 0.7], [6.933, 9.444, 11.556], [3.04, 9.098, 12.807]]}}, "run_times": ["melt and quench on a learned NEP in LAMMPS, and an anneal on PET-MAD-S 1.6, 6 runs (100 atoms): 639 to 1,162 s each on 4 vCPUs (Intel Xeon).", "r²SCAN+rVV10 relaxation in VASP, 6 runs (100 atoms): 771 to 2,084 s each on 16 vCPUs (AMD EPYC, Intel Xeon).", "r²SCAN response to a field in VASP, 2 runs (100 atoms): 3,195 to 4,160 s each on 16 vCPUs (AMD EPYC).", "r²SCAN+rVV10 force constants in VASP, 2 runs (100 atoms): 522 to 621 s each on 16 vCPUs (Intel Xeon).", "r²SCAN+rVV10 elastic constants in VASP, 6 runs (100 atoms): 755 to 1,809 s each on 16 vCPUs (AMD EPYC, Intel Xeon).", "HSE06 levels in VASP, 4 runs (100 atoms): 156 to 296 s each on 16 vCPUs (AMD EPYC, Intel Xeon).", "r²SCAN optical spectrum in VASP, 4 runs (100 atoms): 463 to 842 s each on 16 vCPUs (AMD EPYC, Intel Xeon).", "r²SCAN response to a field in VASP, with no result, 2 runs: 98 to 9,083 s each on 16 vCPUs (AMD EPYC)."]}